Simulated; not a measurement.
{"material": "amorphous Hf₀.₈La₀.₂O₁.₉ on Si", "family": "amorphous insulators on silicon, germanium and other cubic channels", "design": {"channel": "Si", "host": "Hf", "guest": "La", "share": 0.2, "nitrogen": 0}, "what": "one cell of amorphous Hf₀.₈La₀.₂O₁.₉", "formula": "Hf24La6O57", "method": "Quenched from the melt with the learned potential PET-MAD, which also gave the vibrations, and relaxed with its cell in r²SCAN (our DFT code). The gap with vibrations is from one snapshot, so its difference from the gap at rest is noisy. A gap is at Γ. It passes over one filled level for every 20 anions, and up to as many empty ones that are spread over fewer than ten atoms. The optical permittivity is from r²SCAN in VASP.", "check_against_measurements": {"summary": "This method failed its check, against internal photoemission from one group on 12 channels and photoemission from seven groups on silicon. Between channels, a change in the insulator's conduction edge over the channel's valence edge was 0.68 eV off (root mean square), where 0.5 was allowed and predicting no change gives 0.70. A change of insulator was 0.69 eV off for electrons, against 0.64, and 0.87 for holes, against 0.92. Without silica, both were about twice as far off as predicting no change. Against internal photoemission, the conduction edges of insulators other than silica lay 0.5 eV too low on silicon, on average, and 0.5 eV too high on germanium. Barriers for holes were 0.7 eV too high on average, and Al₂O₃'s and HfO₂'s on silicon 0.9 to 2.3 eV too high. Nine of the alloy channels weren't compared, SiGe among them. The channel's gap, which the barrier for electrons subtracts, is unchecked, as are the density, the permittivity and the bonds.", "properties": {}}, "caveats": ["By our own rule, a cell is partly crystallised if its cations' strongest Bragg peak is over half a perfect crystal's. Glassy ones have 0.15 to 0.4 of it, and some lie between.", "The hybrid's gaps of these glasses can miss those of real films by about 2 eV either way. Silica's is 9.9 eV against a measured 8.9 (Afanas'ev and Stesmans, 2000)."], "quench_ps": 14.1, "partly_crystallised": false, "density_g_cm3": 8.312, "optical_permittivity_zz": 4.049, "gap_ev": {"r2scan": 4.568, "hse06": 5.662, "dielectric_dependent_pbe0": 6.392, "dielectric_dependent_pbe0_with_vibrations": 6.249}, "cations": {"Hf": {"anions_around": 6.25, "median_bond_angstrom": 2.097}, "La": {"anions_around": 7.167, "median_bond_angstrom": 2.507}}, "largest_force_left_ev_angstrom": 0.033, "structure_from_learned_potential": {"lattice_angstrom": [[10.631, 0.0, 0.0], [0.0, 10.631, 0.0], [0.0, 0.0, 10.631]], "sites_fractional": [["O", 0.7078, 0.75, 0.96], ["O", 0.8621, 0.6508, 0.7418], ["Hf", 0.2124, 0.6171, 0.675], ["Hf", 0.0871, 0.2665, 0.5545], ["O", 0.6738, 0.2651, 0.3178], ["La", 0.254, 0.9266, 0.4923], ["Hf", 0.7029, 0.2728, 0.7108], ["O", 0.9586, 0.1503, 0.218], ["O", 0.3973, 0.2115, 0.8757], ["O", 0.0016, 0.3705, 0.0819], ["O", 0.5643, 0.5142, 0.0134], ["O", 0.6057, 0.8123, 0.5024], ["O", 0.7165, 0.7703, 0.2594], ["O", 0.5974, 0.1134, 0.7504], ["O", 0.5131, 0.8839, 0.7674], ["Hf", 0.5065, 0.4934, 0.6495], ["O", 0.5815, 0.3322, 0.5531], ["O", 0.5087, 0.7907, 0.1412], ["Hf", 0.9395, 0.4716, 0.7276], ["La", 0.027, 0.9231, 0.1796], ["La", 0.9254, 0.1973, 0.9512], ["Hf", 0.2194, 0.2142, 0.798], ["O", 0.3922, 0.5821, 0.3152], ["La", 0.1293, 0.5484, 0.0305], ["O", 0.1415, 0.7167, 0.5183], ["O", 0.844, 0.6198, 0.477], ["O", 0.862, 0.9251, 0.0193], ["O", 0.7304, 0.0324, 0.2183], ["Hf", 0.6134, 0.1743, 0.1412], ["Hf", 0.3903, 0.9396, 0.1918], ["O", 0.914, 0.9761, 0.4474], ["Hf", 0.8977, 0.7728, 0.8997], ["O", 0.5622, 0.3751, 0.7906], ["O", 0.3747, 0.5399, 0.7923], ["Hf", 0.4163, 0.3948, 0.9273], ["Hf", 0.5947, 0.9676, 0.6163], ["Hf", 0.018, 0.6209, 0.401], ["O", 0.0187, 0.7378, 0.2659], ["Hf", 0.4587, 0.0356, 0.8674], ["O", 0.4189, 0.3411, 0.3443], ["O", 0.2221, 0.9694, 0.269], ["O", 0.0066, 0.8852, 0.7685], ["O", 0.2631, 0.2842, 0.6209], ["La", 0.4881, 0.7076, 0.9116], ["Hf", 0.2786, 0.4487, 0.4051], ["O", 0.0428, 0.3006, 0.7432], ["O", 0.3435, 0.537, 0.5574], ["O", 0.4412, 0.0494, 0.5266], ["O", 0.0857, 0.8025, 0.9901], ["O", 0.1338, 0.5027, 0.2906], ["Hf", 0.7302, 0.6993, 0.6077], ["O", 0.7441, 0.2643, 0.0528], ["Hf", 0.6935, 0.8716, 0.1088], ["Hf", 0.8234, 0.1125, 0.3623], ["O", 0.075, 0.4757, 0.5551], ["O", 0.261, 0.7759, 0.7543], ["O", 0.296, 0.0307, 0.759], ["O", 0.9208, 0.2638, 0.4351], ["O", 0.8211, 0.3757, 0.8411], ["O", 0.6384, 0.5258, 0.2629], ["O", 0.1137, 0.0908, 0.9118], ["Hf", 0.9239, 0.9959, 0.6395], ["O", 0.8471, 0.1392, 0.7284], ["O", 0.6844, 0.1037, 0.5038], ["O", 0.1675, 0.2841, 0.3794], ["O", 0.0917, 0.5621, 0.8031], ["Hf", 0.1794, 0.912, 0.8641], ["Hf", 0.5539, 0.7137, 0.3417], ["Hf", 0.0158, 0.327, 0.2659], ["O", 0.4091, 0.8402, 0.3547], ["O", 0.6089, 0.573, 0.4938], ["O", 0.0937, 0.0796, 0.5927], ["O", 0.3345, 0.9272, 0.9938], ["O", 0.4751, 0.2985, 0.0954], ["O", 0.2269, 0.3629, 0.9161], ["O", 0.7685, 0.8815, 0.6667], ["Hf", 0.5166, 0.1938, 0.4298], ["Hf", 0.4744, 0.4673, 0.1884], ["O", 0.5669, 0.0192, 0.0329], ["Hf", 0.7388, 0.4435, 0.4185], ["O", 0.8853, 0.4656, 0.2963], ["La", 0.7742, 0.4918, 0.0686], ["O", 0.4778, 0.091, 0.2676], ["O", 0.342, 0.5263, 0.0649], ["O", 0.9235, 0.6173, 0.9952], ["O", 0.802, 0.4076, 0.602], ["O", 0.601, 0.6333, 0.7278]]}, "structure_after_r2scan": {"lattice_angstrom": [[10.91, -0.024, -0.063], [-0.024, 10.584, 0.016], [-0.063, 0.016, 10.431]], "sites_fractional": [["O", 0.7134, 0.7485, 0.9613], ["O", 0.8613, 0.6458, 0.7445], ["Hf", 0.209, 0.6095, 0.6716], ["Hf", 0.0909, 0.2644, 0.5547], ["O", 0.6724, 0.2691, 0.3158], ["La", 0.2674, 0.9247, 0.5196], ["Hf", 0.7008, 0.2725, 0.7103], ["O", 0.9548, 0.1491, 0.2143], ["O", 0.3916, 0.208, 0.8797], ["O", 0.0035, 0.3664, 0.0763], ["O", 0.5627, 0.5181, 0.0083], ["O", 0.6147, 0.8176, 0.5031], ["O", 0.7174, 0.7776, 0.2637], ["O", 0.5974, 0.1143, 0.7582], ["O", 0.5058, 0.8846, 0.7574], ["Hf", 0.5046, 0.496, 0.6467], ["O", 0.579, 0.3377, 0.5514], ["O", 0.5141, 0.794, 0.1444], ["Hf", 0.9397, 0.4675, 0.7239], ["La", 0.0365, 0.9303, 0.1837], ["La", 0.9222, 0.189, 0.9547], ["Hf", 0.2141, 0.2111, 0.8072], ["O", 0.3975, 0.5879, 0.3107], ["La", 0.1318, 0.5461, 0.0307], ["O", 0.1428, 0.7052, 0.5111], ["O", 0.8407, 0.6194, 0.478], ["O", 0.8664, 0.9258, 0.0227], ["O", 0.7285, 0.0376, 0.2168], ["Hf", 0.6132, 0.1736, 0.1354], ["Hf", 0.3908, 0.9384, 0.1988], ["O", 0.8988, 0.9756, 0.4506], ["Hf", 0.8993, 0.771, 0.9028], ["O", 0.5583, 0.3747, 0.7883], ["O", 0.375, 0.5437, 0.7898], ["Hf", 0.4149, 0.3942, 0.9238], ["Hf", 0.6037, 0.9712, 0.6185], ["Hf", 0.0104, 0.6195, 0.3972], ["O", 0.0016, 0.7462, 0.2709], ["Hf", 0.4548, 0.0342, 0.8638], ["O", 0.4166, 0.3441, 0.3404], ["O", 0.2283, 0.9663, 0.2752], ["O", 0.0074, 0.8817, 0.7706], ["O", 0.2586, 0.2756, 0.6297], ["La", 0.4914, 0.709, 0.9141], ["Hf", 0.2805, 0.4588, 0.389], ["O", 0.0405, 0.2944, 0.7476], ["O", 0.3385, 0.5266, 0.5541], ["O", 0.4497, 0.0535, 0.5297], ["O", 0.0907, 0.7981, 0.9951], ["O", 0.1279, 0.5096, 0.2823], ["Hf", 0.7308, 0.6995, 0.6116], ["O", 0.7434, 0.263, 0.0497], ["Hf", 0.6974, 0.8751, 0.1084], ["Hf", 0.8201, 0.1167, 0.364], ["O", 0.0642, 0.471, 0.5597], ["O", 0.2527, 0.7782, 0.7384], ["O", 0.2901, 0.0279, 0.7566], ["O", 0.9291, 0.2574, 0.4355], ["O", 0.8192, 0.3734, 0.8388], ["O", 0.6414, 0.532, 0.2579], ["O", 0.1147, 0.0831, 0.9226], ["Hf", 0.9235, 0.9953, 0.6423], ["O", 0.8434, 0.1358, 0.7298], ["O", 0.6848, 0.1154, 0.5091], ["O", 0.1677, 0.2926, 0.3766], ["O", 0.089, 0.562, 0.8018], ["Hf", 0.1788, 0.9066, 0.8662], ["Hf", 0.5594, 0.7197, 0.3409], ["Hf", 0.0144, 0.3264, 0.2641], ["O", 0.4151, 0.8417, 0.3634], ["O", 0.6086, 0.5765, 0.4926], ["O", 0.09, 0.074, 0.5902], ["O", 0.3382, 0.9204, 0.9924], ["O", 0.4816, 0.3019, 0.0926], ["O", 0.2294, 0.3655, 0.9167], ["O", 0.7702, 0.8806, 0.6772], ["Hf", 0.5179, 0.1986, 0.4277], ["Hf", 0.4807, 0.4708, 0.1859], ["O", 0.5693, 0.0183, 0.0257], ["Hf", 0.7367, 0.4489, 0.4153], ["O", 0.8849, 0.4624, 0.2958], ["La", 0.773, 0.4902, 0.057], ["O", 0.4799, 0.0928, 0.2644], ["O", 0.3454, 0.5259, 0.0645], ["O", 0.9272, 0.6155, 0.9996], ["O", 0.8007, 0.4018, 0.5973], ["O", 0.6013, 0.6334, 0.7289]]}, "run_times": ["r²SCAN and HSE06 on the channel's crystal in our DFT code (8 atoms): 26 s on 16 vCPUs (Intel Xeon).", "melt, quench and vibrations of the glass with PET-MAD, 6 runs (87 atoms): 775 to 842 s each on 4 vCPUs (Intel Xeon).", "r²SCAN relaxation of the glass in our DFT code, 6 runs (87 atoms): 113 to 552 s each on 16 vCPUs (AMD EPYC, Intel Xeon).", "levels of the glass in our DFT code, once with HSE06 and twice with dielectric-dependent PBE0, 6 runs (87 atoms): 281 to 565 s each on 16 vCPUs (AMD EPYC).", "melt and quench of the insulator on the channel with PET-MAD, 10 runs (220 atoms): 549 to 1,159 s each on 16 vCPUs (AMD EPYC).", "r²SCAN relaxation of the stack in our DFT code, 10 runs (220 atoms): 213 to 543 s each on 16 vCPUs (AMD EPYC, Intel Xeon)."]}